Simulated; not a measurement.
{"pair": "Na–Cd", "atomic_numbers": [11, 48], "series": ["Short-range repulsion between Na and another atom", "Short-range repulsion between Cd and another atom"], "about": "The energy of two neutral atoms as they're pushed together, over that of the separate atoms in the same method. It sets how an ion scatters and slows in plasma etching, sputtering and implantation. Each value is that of the lowest electronic state found with the nuclei at rest. A real collision can be too fast to stay in that state, and can eject electrons, and in a solid the neighbours change the last few eV.", "method": "All-electron calculations in PySCF, spin-unrestricted, with scalar relativity (spin-free X2C), Gaussian nuclei, density fitting and no spin–orbit coupling. The basis is Dyall's uncontracted all-electron triple-zeta one, to which we added even-tempered diffuse functions, and d and f functions in its gaps. It has no counterpoise correction. Of the functionals, r²SCAN is the main one, and only ωB97M-V has a term for dispersion.", "search": "At each distance r²SCAN searched the spins and the numbers of filled σ, π, δ and φ orbitals, in the like double-zeta basis, with real orbitals and the symmetry C2v. It moved one electron at a time, tried the neighbouring distances' configurations and orbitals, and tried opposite spins on the two atoms. The other methods ranked up to twelve of its configurations within 2 eV of its lowest, in that basis. Its own lowest few and each of theirs were then run in the triple-zeta basis, where each method gives its lowest. They all start from r²SCAN's orbitals, so they can miss a state that it puts higher or lacks, as where Hartree–Fock would part the two spins further, or slide into another of the same symmetry. No solution's stability was tested, so one may be a saddle point, and too high. For each free atom, up to eight within 2 eV were run in every method. A d-block atom was also run from every high-spin filling of its s and d orbitals, and of their hybrids. Under about 100 eV, Hartree–Fock then made a like search of its own for the pair, and gives the lower of its two results. MP2 and CCSD(T) weren't run on that search's states.", "correlated_methods": "CCSD(T) is unrestricted MP2 in the triple-zeta basis, plus the difference between CCSD(T) and MP2 in the double-zeta one, without its highest empty orbitals. For the pair it's the lowest over the configurations that are lowest in r²SCAN, ωB97M-V or MP2. A run with an amplitude over 0.6 has broken down, and isn't counted, for the pair or for an atom. CCSD(T) also needs the same Hartree–Fock determinant in both bases. So under 100 eV it isn't given where a jump in the difference between their MP2 correlation energies suggests otherwise, as at about 0.2% of points. MP2 and CCSD(T) correlate the outer 29 of the 59 electrons, and are given only at distances where a gap still lies between those and the rest. In MP2 tests of four heavy pairs that freeze shallow shells, that raised the repulsion by up to 4% at 20 to 110 eV, and by up to 16% at a few eV.", "formulas": "ZBL, Kr–C and Molière aren't calculations of this pair. They're the general screened Coulomb formulas that simulators of sputtering and implantation use, with the last two on Firsov's screening length, as in SDTrimSP's manual (Mutzke et al., report IPP 2019-02).", "numerical_checks": "A sample of 89 pairs was searched again, about twice as widely. Atoms with open d shells are the hardest to search, and there is one such atom in 39 of those pairs, and two in 14. Of the sample's 1845 distances, the second search was over 0.05 eV lower at 5 (at worst by 0.08 eV, for Mg–La at 2.2 Å, or 4% of its energy of 2.11 eV), and the first at 4 (at worst by 0.12 eV, for Br–Zr at 2 Å, or 7.1% of its energy of -1.67 eV). At 24 test geometries of 12 pairs, a much finer grid, exact integrals on the same density, and dropping fewer nearly dependent functions each moved r²SCAN's repulsion by at most 0.004 eV, and at most 0.7%.", "lab_check": "This sort of pair hasn't been checked against measurements, which we have only for pairs of noble gases. Pairs of noble gases missed our check against 26 curves of 14 pairs, which were fitted to the scattering of fast beams between 1954 and 1974, and mostly come from one review (Leonas, Sov. Phys. Usp. 15, 266 (1973)). At the middles of those curves, from 0.4 to 78 eV, r²SCAN's closest approach is off by a mean 5.4% (the mark was 5%, the signed mean is +3.7% and the worst 13%), CCSD(T)'s by 5.4% and the ZBL formula's by 9.7%. In its changes between pairs, of a mean 0.61 Å, r²SCAN is off by 21% (the mark was a third), with the right sign in 219 of the 222 over 0.1 Å.", "free_atoms_in_r²SCAN": {"Na": {"spin": 1, "highest_filled_level_eV": -3.11}, "Cd": {"spin": 0, "highest_filled_level_eV": -5.84}}, "energies_eV": [{"distance_Å": 0.2, "r²SCAN": 9632.7, "LDA": 9616.7, "PBE0": 9629.7, "ωB97M-V": 9633.5, "Hartree–Fock": 9641.8, "MP2": 9638.9, "CCSD(T)": 9639.1, "ZBL": 9587.8, "Kr–C": 9411.9, "Molière": 9138.1}, {"distance_Å": 0.25, "r²SCAN": 5918.8, "LDA": 5905.8, "PBE0": 5916.6, "ωB97M-V": 5919.4, "Hartree–Fock": 5925.3, "MP2": 5922.4, "CCSD(T)": 5922.6, "ZBL": 5929.9, "Kr–C": 5867.2, "Molière": 5818.1}, {"distance_Å": 0.3, "r²SCAN": 3890.2, "LDA": 3878.7, "PBE0": 3888.6, "ωB97M-V": 3890.9, "Hartree–Fock": 3896.5, "MP2": 3893.1, "CCSD(T)": 3893.3, "ZBL": 3880.6, "Kr–C": 3870.2, "Molière": 3955.8}, {"distance_Å": 0.35, "r²SCAN": 2708.6, "LDA": 2698.0, "PBE0": 2707.3, "ωB97M-V": 2709.4, "Hartree–Fock": 2715.7, "MP2": 2711.4, "CCSD(T)": 2711.8, "ZBL": 2648.1, "Kr–C": 2657.1, "Molière": 2815.6}, {"distance_Å": 0.4, "r²SCAN": 1946.8, "LDA": 1938.3, "PBE0": 1945.9, "ωB97M-V": 1948.0, "Hartree–Fock": 1952.9, "MP2": 1949.5, "CCSD(T)": 1949.8, "ZBL": 1867.1, "Kr–C": 1880.5, "Molière": 2070.6}, {"distance_Å": 0.45, "r²SCAN": 1409.5, "LDA": 1402.4, "PBE0": 1408.6, "ωB97M-V": 1410.4, "Hartree–Fock": 1413.6, "MP2": 1411.3, "CCSD(T)": 1411.3, "ZBL": 1351.7, "Kr–C": 1363.6, "Molière": 1559.4}, {"distance_Å": 0.5, "r²SCAN": 1034.0, "LDA": 1027.7, "PBE0": 1033.1, "ωB97M-V": 1034.4, "Hartree–Fock": 1037.1, "MP2": 1035.3, "CCSD(T)": 1035.1, "ZBL": 1000.0, "Kr–C": 1008.7, "Molière": 1195.3}, {"distance_Å": 0.6, "r²SCAN": 586.5, "LDA": 581.6, "PBE0": 585.9, "ωB97M-V": 586.8, "Hartree–Fock": 590.0, "MP2": 587.7, "CCSD(T)": 587.5, "ZBL": 576.1, "Kr–C": 579.4, "Molière": 729.1}, {"distance_Å": 0.7, "r²SCAN": 353.7, "LDA": 350.0, "PBE0": 353.3, "ωB97M-V": 354.1, "Hartree–Fock": 356.1, "MP2": 354.7, "CCSD(T)": 354.5, "ZBL": 349.6, "Kr–C": 350.2, "Molière": 460.2}, {"distance_Å": 0.8, "r²SCAN": 224.5, "LDA": 221.7, "PBE0": 224.3, "ωB97M-V": 225.1, "Hartree–Fock": 226.4, "MP2": 225.2, "CCSD(T)": 225.3, "ZBL": 220.5, "Kr–C": 220.0, "Molière": 297.2}, {"distance_Å": 0.9, "r²SCAN": 147.0, "LDA": 144.5, "PBE0": 146.9, "ωB97M-V": 147.7, "Hartree–Fock": 149.0, "MP2": 147.8, "CCSD(T)": 147.9, "ZBL": 143.3, "Kr–C": 142.4, "Molière": 195.2}, {"distance_Å": 1.0, "r²SCAN": 95.93, "LDA": 93.95, "PBE0": 95.99, "ωB97M-V": 96.51, "Hartree–Fock": 97.71, "MP2": 96.42, "CCSD(T)": 96.68, "ZBL": 95.38, "Kr–C": 94.3, "Molière": 129.8}, {"distance_Å": 1.1, "r²SCAN": 61.84, "LDA": 60.07, "PBE0": 61.87, "ωB97M-V": 62.17, "Hartree–Fock": 63.51, "MP2": 62.31, "CCSD(T)": 62.22, "ZBL": 64.79, "Kr–C": 63.57, "Molière": 87.24}, {"distance_Å": 1.2, "r²SCAN": 40.05, "LDA": 38.76, "PBE0": 40.18, "ωB97M-V": 40.36, "Hartree–Fock": 41.35, "MP2": 40.4, "CCSD(T)": 40.33, "ZBL": 44.8, "Kr–C": 43.45, "Molière": 59.12}, {"distance_Å": 1.3, "r²SCAN": 26.42, "LDA": 25.46, "PBE0": 26.6, "ωB97M-V": 26.71, "Hartree–Fock": 27.48, "MP2": 26.71, "CCSD(T)": 26.67, "ZBL": 31.47, "Kr–C": 30.03, "Molière": 40.35}, {"distance_Å": 1.4, "r²SCAN": 17.84, "LDA": 17.09, "PBE0": 18.05, "ωB97M-V": 18.09, "Hartree–Fock": 18.77, "MP2": 18.05, "CCSD(T)": 18.08, "ZBL": 22.43, "Kr–C": 20.93, "Molière": 27.7}, {"distance_Å": 1.5, "r²SCAN": 12.34, "LDA": 11.66, "PBE0": 12.52, "ωB97M-V": 12.57, "Hartree–Fock": 13.19, "MP2": 12.48, "CCSD(T)": 12.5, "ZBL": 16.21, "Kr–C": 14.7, "Molière": 19.11}, {"distance_Å": 1.6, "r²SCAN": 8.665, "LDA": 8.089, "PBE0": 8.851, "ωB97M-V": 8.897, "Hartree–Fock": 9.492, "MP2": 8.818, "CCSD(T)": 8.836, "ZBL": 11.85, "Kr–C": 10.38, "Molière": 13.25}, {"distance_Å": 1.8, "r²SCAN": 4.447, "LDA": 4.008, "PBE0": 4.618, "ωB97M-V": 4.646, "Hartree–Fock": 5.228, "MP2": 4.604, "CCSD(T)": 4.62, "ZBL": 6.555, "Kr–C": 5.252, "Molière": 6.435}, {"distance_Å": 2.0, "r²SCAN": 2.311, "LDA": 1.96, "PBE0": 2.456, "ωB97M-V": 2.48, "Hartree–Fock": 3.031, "MP2": 2.474, "CCSD(T)": 2.481, "ZBL": 3.768, "Kr–C": 2.695, "Molière": 3.166}, {"distance_Å": 2.2, "r²SCAN": 1.149, "LDA": 0.867, "PBE0": 1.268, "ωB97M-V": 1.292, "Hartree–Fock": 1.788, "MP2": 1.325, "CCSD(T)": 1.315, "ZBL": 2.236, "Kr–C": 1.399, "Molière": 1.573}, {"distance_Å": 2.4, "r²SCAN": 0.498, "LDA": 0.274, "PBE0": 0.597, "ωB97M-V": 0.624, "Hartree–Fock": 1.053, "MP2": 0.693, "CCSD(T)": 0.662, "ZBL": 1.362, "Kr–C": 0.732, "Molière": 0.788}, {"distance_Å": 2.6, "r²SCAN": 0.136, "LDA": -0.038, "PBE0": 0.223, "ωB97M-V": 0.254, "Hartree–Fock": 0.614, "MP2": 0.349, "CCSD(T)": 0.3, "ZBL": 0.846, "Kr–C": 0.386, "Molière": 0.398}, {"distance_Å": 2.8, "r²SCAN": -0.058, "LDA": -0.19, "PBE0": 0.022, "ωB97M-V": 0.059, "Hartree–Fock": 0.356, "MP2": 0.167, "CCSD(T)": 0.106, "ZBL": 0.535, "Kr–C": 0.205, "Molière": 0.202}, {"distance_Å": 3.0, "r²SCAN": -0.151, "LDA": -0.251, "PBE0": -0.078, "ωB97M-V": -0.034, "Hartree–Fock": 0.208, "MP2": 0.072, "CCSD(T)": 0.008, "ZBL": 0.342, "Kr–C": 0.109, "Molière": 0.103}], "closest_approach": {"about": "The turning point of a head-on collision with that energy in the centre-of-mass frame, by interpolating each method's energies.", "values": [{"energy_eV": 1, "distance_Å": {"r²SCAN": 2.237, "LDA": 2.168, "PBE0": 2.267, "ωB97M-V": 2.274, "Hartree–Fock": 2.419, "MP2": 2.288, "CCSD(T)": 2.282, "ZBL": 2.529, "Kr–C": 2.303, "Molière": 2.331}, "formulas'_errors_in_%_of_r²SCAN's_distance": {"ZBL": 13.1, "Kr–C": 3.0, "Molière": 4.2}, "of_the_methods_but_Hartree–Fock": {"spread_in_%_of_r²SCAN's_distance": 5.4, "against_ZBL": "all stop the atoms closer together"}}, {"energy_eV": 3, "distance_Å": {"r²SCAN": 1.921, "LDA": 1.882, "PBE0": 1.937, "ωB97M-V": 1.94, "Hartree–Fock": 2.004, "MP2": 1.938, "CCSD(T)": 1.939, "ZBL": 2.086, "Kr–C": 1.968, "Molière": 2.015}, "formulas'_errors_in_%_of_r²SCAN's_distance": {"ZBL": 8.6, "Kr–C": 2.4, "Molière": 4.9}, "of_the_methods_but_Hartree–Fock": {"spread_in_%_of_r²SCAN's_distance": 3.0, "against_ZBL": "all stop the atoms closer together"}}, {"energy_eV": 10, "distance_Å": {"r²SCAN": 1.559, "LDA": 1.542, "PBE0": 1.564, "ωB97M-V": 1.566, "Hartree–Fock": 1.584, "MP2": 1.563, "CCSD(T)": 1.564, "ZBL": 1.656, "Kr–C": 1.611, "Molière": 1.677}, "formulas'_errors_in_%_of_r²SCAN's_distance": {"ZBL": 6.2, "Kr–C": 3.3, "Molière": 7.6}, "of_the_methods_but_Hartree–Fock": {"spread_in_%_of_r²SCAN's_distance": 1.6, "against_ZBL": "all stop the atoms closer together"}}, {"energy_eV": 30, "distance_Å": {"r²SCAN": 1.269, "LDA": 1.26, "PBE0": 1.27, "ωB97M-V": 1.271, "Hartree–Fock": 1.278, "MP2": 1.271, "CCSD(T)": 1.271, "ZBL": 1.314, "Kr–C": 1.3, "Molière": 1.379}, "formulas'_errors_in_%_of_r²SCAN's_distance": {"ZBL": 3.5, "Kr–C": 2.5, "Molière": 8.6}, "of_the_methods_but_Hartree–Fock": {"spread_in_%_of_r²SCAN's_distance": 0.9, "against_ZBL": "all stop the atoms closer together"}}, {"energy_eV": 100, "distance_Å": {"r²SCAN": 0.99, "LDA": 0.986, "PBE0": 0.99, "ωB97M-V": 0.992, "Hartree–Fock": 0.995, "MP2": 0.992, "CCSD(T)": 0.992, "ZBL": 0.988, "Kr–C": 0.985, "Molière": 1.065}, "formulas'_errors_in_%_of_r²SCAN's_distance": {"ZBL": -0.2, "Kr–C": -0.5, "Molière": 7.6}, "of_the_methods_but_Hartree–Fock": {"spread_in_%_of_r²SCAN's_distance": 0.7, "against_ZBL": "they disagree on the sign"}}, {"energy_eV": 300, "distance_Å": {"r²SCAN": 0.735, "LDA": 0.733, "PBE0": 0.735, "ωB97M-V": 0.735, "Hartree–Fock": 0.737, "MP2": 0.736, "CCSD(T)": 0.736, "ZBL": 0.732, "Kr–C": 0.732, "Molière": 0.798}, "formulas'_errors_in_%_of_r²SCAN's_distance": {"ZBL": -0.4, "Kr–C": -0.4, "Molière": 8.5}, "of_the_methods_but_Hartree–Fock": {"spread_in_%_of_r²SCAN's_distance": 0.4, "against_ZBL": "all stop the atoms farther apart"}}, {"energy_eV": 1000, "distance_Å": {"r²SCAN": 0.506, "LDA": 0.505, "PBE0": 0.505, "ωB97M-V": 0.506, "Hartree–Fock": 0.506, "MP2": 0.506, "CCSD(T)": 0.506, "ZBL": 0.5, "Kr–C": 0.501, "Molière": 0.535}, "formulas'_errors_in_%_of_r²SCAN's_distance": {"ZBL": -1.1, "Kr–C": -0.8, "Molière": 5.8}, "of_the_methods_but_Hartree–Fock": {"spread_in_%_of_r²SCAN's_distance": 0.2, "against_ZBL": "all stop the atoms farther apart"}}, {"energy_eV": 3000, "distance_Å": {"r²SCAN": 0.3353, "LDA": 0.3348, "PBE0": 0.3353, "ωB97M-V": 0.3354, "Hartree–Fock": 0.3357, "MP2": 0.3355, "CCSD(T)": 0.3355, "ZBL": 0.3331, "Kr–C": 0.3334, "Molière": 0.3402}, "formulas'_errors_in_%_of_r²SCAN's_distance": {"ZBL": -0.6, "Kr–C": -0.6, "Molière": 1.5}, "of_the_methods_but_Hartree–Fock": {"spread_in_%_of_r²SCAN's_distance": 0.2, "against_ZBL": "all stop the atoms farther apart"}}]}, "momentum_transfer_cross_section": {"about": "The classical scattering integral of 1 − cos θ over the impact area, at that energy in the centre-of-mass frame, by our own quadrature. A calculated curve counts only where it's positive, so the pair's attraction is left out. The nuclear stopping is the energy that the moving atom loses to one at rest, integrated over the impact area, and so is that area times half its loss in a head-on collision. It's for the elements' mean masses, and leaves out electronic stopping.", "values": [{"energy_eV": 100, "area_Å²": {"r²SCAN": 3.59, "LDA": 3.55, "PBE0": 3.59, "ωB97M-V": 3.6, "Hartree–Fock": 3.62, "MP2": 3.6, "CCSD(T)": 3.6, "ZBL": 3.66, "Kr–C": 3.64, "Molière": 4.2}, "formulas'_errors_in_%_of_r²SCAN's_area": {"ZBL": 2.1, "Kr–C": 1.4, "Molière": 17.0}, "nuclear_stopping": {"Na on Cd": {"energy_in_the_laboratory_eV": 120, "eV_Å²": {"r²SCAN": 122.0, "ZBL": 124.0}}, "Cd on Na": {"energy_in_the_laboratory_eV": 589, "eV_Å²": {"r²SCAN": 596.0, "ZBL": 608.0}}}}, {"energy_eV": 300, "area_Å²": {"r²SCAN": 2.11, "LDA": 2.1, "PBE0": 2.11, "ωB97M-V": 2.12, "Hartree–Fock": 2.12, "MP2": 2.12, "CCSD(T)": 2.12, "ZBL": 2.08, "Kr–C": 2.08, "Molière": 2.47}, "formulas'_errors_in_%_of_r²SCAN's_area": {"ZBL": -1.4, "Kr–C": -1.4, "Molière": 16.7}, "nuclear_stopping": {"Na on Cd": {"energy_in_the_laboratory_eV": 361, "eV_Å²": {"r²SCAN": 215.0, "ZBL": 212.0}}, "Cd on Na": {"energy_in_the_laboratory_eV": 1767, "eV_Å²": {"r²SCAN": 1050.0, "ZBL": 1040.0}}}}, {"energy_eV": 1000, "area_Å²": {"r²SCAN": 1.03, "LDA": 1.03, "PBE0": 1.03, "ωB97M-V": 1.03, "Hartree–Fock": 1.04, "MP2": 1.03, "CCSD(T)": 1.03, "ZBL": 1.02, "Kr–C": 1.02, "Molière": 1.19}, "formulas'_errors_in_%_of_r²SCAN's_area": {"ZBL": -1.6, "Kr–C": -1.1, "Molière": 15.6}, "nuclear_stopping": {"Na on Cd": {"energy_in_the_laboratory_eV": 1205, "eV_Å²": {"r²SCAN": 351.0, "ZBL": 345.0}}, "Cd on Na": {"energy_in_the_laboratory_eV": 5890, "eV_Å²": {"r²SCAN": 1720.0, "ZBL": 1690.0}}}}, {"energy_eV": 3000, "area_Å²": {"r²SCAN": 0.489, "LDA": 0.488, "PBE0": 0.489, "ωB97M-V": 0.489, "Hartree–Fock": 0.49, "MP2": 0.49, "CCSD(T)": 0.49, "ZBL": 0.476, "Kr–C": 0.479, "Molière": 0.524}, "formulas'_errors_in_%_of_r²SCAN's_area": {"ZBL": -2.6, "Kr–C": -2.1, "Molière": 7.0}, "nuclear_stopping": {"Na on Cd": {"energy_in_the_laboratory_eV": 3614, "eV_Å²": {"r²SCAN": 498.0, "ZBL": 485.0}}, "Cd on Na": {"energy_in_the_laboratory_eV": 17669, "eV_Å²": {"r²SCAN": 2440.0, "ZBL": 2370.0}}}}]}, "electronic_states": {"about": "In r²SCAN. The screening is the energy as a share of the bare nuclei's repulsion. The spin is the excess of electrons with one spin over those with the other, or 2S. Where S² is well over S(S + 1), the determinant mixes several spin states, and its spin needn't be the true ground state's. Other methods' spins are given where their lowest configuration's differs. A dipole is positive if the second atom's end is. The next configuration's energy is over the lowest's, and is given only where one that was run lies within 1 eV. It has to differ in its numbers of σ, π, δ or φ electrons, or of doubly filled orbitals.", "values": [{"distance_Å": 0.2, "screening": 0.253, "electrons": "24 σ, 27 π, 8 δ", "spin": 1, "S²": 0.76, "highest_filled_level_eV": -6.15, "dipole_D": -1.53, "starts_tried": 5}, {"distance_Å": 0.25, "screening": 0.195, "electrons": "24 σ, 27 π, 8 δ", "spin": 1, "S²": 0.76, "highest_filled_level_eV": -6.12, "dipole_D": -2.29, "next_configuration_eV": 0.98, "starts_tried": 6}, {"distance_Å": 0.3, "screening": 0.154, "electrons": "24 σ, 27 π, 8 δ", "spin": 1, "S²": 0.76, "highest_filled_level_eV": -6.01, "dipole_D": -2.93, "next_configuration_eV": 0.77, "starts_tried": 6}, {"distance_Å": 0.35, "screening": 0.125, "electrons": "24 σ, 27 π, 8 δ", "spin": 1, "S²": 0.76, "highest_filled_level_eV": -5.62, "dipole_D": -3.7, "next_configuration_eV": 0.85, "starts_tried": 12}, {"distance_Å": 0.4, "screening": 0.102, "electrons": "25 σ, 26 π, 8 δ", "spin": 3, "S²": 3.76, "highest_filled_level_eV": -5.82, "dipole_D": -0.06, "starts_tried": 12}, {"distance_Å": 0.45, "screening": 0.0834, "electrons": "25 σ, 26 π, 8 δ", "spin": 3, "S²": 3.76, "highest_filled_level_eV": -5.88, "dipole_D": 0.71, "starts_tried": 12}, {"distance_Å": 0.5, "screening": 0.068, "electrons": "24 σ, 27 π, 8 δ", "spin": 1, "S²": 0.76, "highest_filled_level_eV": -4.99, "dipole_D": -0.06, "spin_in_other_methods": {"Hartree–Fock": 3}, "next_configuration_eV": 0.03, "starts_tried": 10}, {"distance_Å": 0.6, "screening": 0.0463, "electrons": "24 σ, 27 π, 8 δ", "spin": 1, "S²": 0.77, "highest_filled_level_eV": -5.16, "dipole_D": -0.2, "starts_tried": 10}, {"distance_Å": 0.7, "screening": 0.0326, "electrons": "24 σ, 27 π, 8 δ", "spin": 1, "S²": 0.77, "highest_filled_level_eV": -4.31, "dipole_D": -0.06, "spin_in_other_methods": {"Hartree–Fock": 3}, "next_configuration_eV": 0.24, "starts_tried": 9}, {"distance_Å": 0.8, "screening": 0.0236, "electrons": "25 σ, 26 π, 8 δ", "spin": 3, "S²": 3.75, "highest_filled_level_eV": -4.25, "dipole_D": 1.16, "spin_in_other_methods": {"ωB97M-V": 1}, "next_configuration_eV": 0.26, "starts_tried": 12}, {"distance_Å": 0.9, "screening": 0.0174, "electrons": "25 σ, 26 π, 8 δ", "spin": 3, "S²": 3.76, "highest_filled_level_eV": -4.13, "dipole_D": -2.4, "next_configuration_eV": 0.89, "starts_tried": 14}, {"distance_Å": 1.0, "screening": 0.0126, "electrons": "25 σ, 26 π, 8 δ", "spin": 3, "S²": 3.75, "highest_filled_level_eV": -4.05, "dipole_D": -2.96, "spin_in_other_methods": {"LDA": 1}, "next_configuration_eV": 0.28, "starts_tried": 15}, {"distance_Å": 1.1, "screening": 0.00895, "electrons": "26 σ, 25 π, 8 δ", "spin": 1, "S²": 0.8, "highest_filled_level_eV": -3.51, "dipole_D": -2.96, "next_configuration_eV": 0.52, "starts_tried": 13}, {"distance_Å": 1.2, "screening": 0.00632, "electrons": "26 σ, 25 π, 8 δ", "spin": 1, "S²": 0.77, "highest_filled_level_eV": -3.17, "dipole_D": -3.22, "next_configuration_eV": 0.32, "starts_tried": 12}, {"distance_Å": 1.3, "screening": 0.00452, "electrons": "26 σ, 25 π, 8 δ", "spin": 1, "S²": 0.76, "highest_filled_level_eV": -2.95, "dipole_D": -3.32, "next_configuration_eV": 0.18, "starts_tried": 11}, {"distance_Å": 1.4, "screening": 0.00328, "electrons": "26 σ, 25 π, 8 δ", "spin": 1, "S²": 0.76, "highest_filled_level_eV": -2.81, "dipole_D": -3.41, "next_configuration_eV": 0.08, "starts_tried": 11}, {"distance_Å": 1.5, "screening": 0.00243, "electrons": "26 σ, 25 π, 8 δ", "spin": 1, "S²": 0.76, "highest_filled_level_eV": -2.69, "dipole_D": -3.5, "next_configuration_eV": 0.0, "starts_tried": 9}, {"distance_Å": 1.6, "screening": 0.00182, "electrons": "27 σ, 24 π, 8 δ", "spin": 1, "S²": 0.76, "highest_filled_level_eV": -2.9, "dipole_D": 0.42, "next_configuration_eV": 0.07, "starts_tried": 8}, {"distance_Å": 1.8, "screening": 0.00105, "electrons": "27 σ, 24 π, 8 δ", "spin": 1, "S²": 0.76, "highest_filled_level_eV": -2.87, "dipole_D": 0.25, "next_configuration_eV": 0.21, "starts_tried": 6}, {"distance_Å": 2.0, "screening": 0.000608, "electrons": "27 σ, 24 π, 8 δ", "spin": 1, "S²": 0.76, "highest_filled_level_eV": -2.87, "dipole_D": -0.06, "next_configuration_eV": 0.36, "starts_tried": 6}, {"distance_Å": 2.2, "screening": 0.000333, "electrons": "27 σ, 24 π, 8 δ", "spin": 1, "S²": 0.76, "highest_filled_level_eV": -2.88, "dipole_D": -0.39, "next_configuration_eV": 0.52, "starts_tried": 6}, {"distance_Å": 2.4, "screening": 0.000157, "electrons": "27 σ, 24 π, 8 δ", "spin": 1, "S²": 0.76, "highest_filled_level_eV": -2.91, "dipole_D": -0.68, "next_configuration_eV": 0.68, "starts_tried": 6}, {"distance_Å": 2.6, "screening": 4.63e-05, "electrons": "27 σ, 24 π, 8 δ", "spin": 1, "S²": 0.76, "highest_filled_level_eV": -2.95, "dipole_D": -0.91, "next_configuration_eV": 0.84, "starts_tried": 6}, {"distance_Å": 2.8, "screening": -2.13e-05, "electrons": "27 σ, 24 π, 8 δ", "spin": 1, "S²": 0.76, "highest_filled_level_eV": -2.99, "dipole_D": -1.08, "next_configuration_eV": 0.99, "starts_tried": 6}, {"distance_Å": 3.0, "screening": -5.97e-05, "electrons": "27 σ, 24 π, 8 δ", "spin": 1, "S²": 0.76, "highest_filled_level_eV": -3.03, "dipole_D": -1.19, "starts_tried": 6}]}, "convergence_with_the_basis": [{"distance_Å": 0.35, "r²SCAN_eV": {"double_zeta": 2738.0, "triple_zeta": 2708.6, "quadruple_zeta": 2705.1}, "triple_over_quadruple_in_%": 0.1}, {"distance_Å": 0.7, "r²SCAN_eV": {"double_zeta": 357.7, "triple_zeta": 353.7, "quadruple_zeta": 353.1}, "triple_over_quadruple_in_%": 0.2}, {"distance_Å": 1.3, "r²SCAN_eV": {"double_zeta": 26.63, "triple_zeta": 26.42, "quadruple_zeta": 26.4}, "triple_over_quadruple_in_%": 0.1}, {"distance_Å": 2.0, "r²SCAN_eV": {"double_zeta": 2.328, "triple_zeta": 2.311, "quadruple_zeta": 2.31}, "triple_over_quadruple_in_%": 0.1}], "against_VASP": {"about": "How close VASP's PAW files can come. These are other runs than those above: r²SCAN without spin and with Fermi smearing of 0.3 eV, for the pair and its atoms, so that both codes treat spin and occupations alike. The values are free energies. VASP had its PBE-made files, a cubic box of 11 Å and the stated cutoff. Its error is against PySCF with all electrons, and includes those of its frozen cores, its overlapping spheres, its cutoff and its box, and that of PySCF's basis. The box's reached 3.5% in tests with Cs, at 3 eV. VASP's error is given as a percentage only where the all-electron repulsion is over 3 eV. A null is a run that didn't converge or finish, as VASP's may not where its spheres overlap far.", "values": [{"distance_Å": 0.8, "all_electrons_eV": 224.6, "VASP_eV": {"Na and Cd at 400 eV": 3.198, "Na_pv and Cd at 400 eV": 181.6, "Na_sv_GW and Cd_sv_GW at 900 eV": 317.1}, "error_in_%": {"Na and Cd at 400 eV": -98.6, "Na_pv and Cd at 400 eV": -19.1, "Na_sv_GW and Cd_sv_GW at 900 eV": 41.2}}, {"distance_Å": 0.9, "all_electrons_eV": 147.4, "VASP_eV": {"Na and Cd at 400 eV": 3.139, "Na_pv and Cd at 400 eV": 111.6, "Na_sv_GW and Cd_sv_GW at 900 eV": 186.4}, "error_in_%": {"Na and Cd at 400 eV": -97.9, "Na_pv and Cd at 400 eV": -24.2, "Na_sv_GW and Cd_sv_GW at 900 eV": 26.5}}, {"distance_Å": 1.0, "all_electrons_eV": 96.06, "VASP_eV": {"Na and Cd at 400 eV": 5.5, "Na_pv and Cd at 400 eV": 70.26, "Na_sv_GW and Cd_sv_GW at 900 eV": 110.8}, "error_in_%": {"Na and Cd at 400 eV": -94.3, "Na_pv and Cd at 400 eV": -26.9, "Na_sv_GW and Cd_sv_GW at 900 eV": 15.4}}, {"distance_Å": 1.1, "all_electrons_eV": 61.6, "VASP_eV": {"Na and Cd at 400 eV": 8.396, "Na_pv and Cd at 400 eV": 45.52, "Na_sv_GW and Cd_sv_GW at 900 eV": 67.21}, "error_in_%": {"Na and Cd at 400 eV": -86.4, "Na_pv and Cd at 400 eV": -26.1, "Na_sv_GW and Cd_sv_GW at 900 eV": 9.1}}, {"distance_Å": 1.2, "all_electrons_eV": 39.78, "VASP_eV": {"Na and Cd at 400 eV": 10.39, "Na_pv and Cd at 400 eV": 30.5, "Na_sv_GW and Cd_sv_GW at 900 eV": 42.12}, "error_in_%": {"Na and Cd at 400 eV": -73.9, "Na_pv and Cd at 400 eV": -23.3, "Na_sv_GW and Cd_sv_GW at 900 eV": 5.9}}, {"distance_Å": 1.3, "all_electrons_eV": 26.11, "VASP_eV": {"Na and Cd at 400 eV": 10.89, "Na_pv and Cd at 400 eV": 21.22, "Na_sv_GW and Cd_sv_GW at 900 eV": 27.35}, "error_in_%": {"Na and Cd at 400 eV": -58.3, "Na_pv and Cd at 400 eV": -18.7, "Na_sv_GW and Cd_sv_GW at 900 eV": 4.7}}, {"distance_Å": 1.4, "all_electrons_eV": 17.5, "VASP_eV": {"Na and Cd at 400 eV": 10.11, "Na_pv and Cd at 400 eV": 15.25, "Na_sv_GW and Cd_sv_GW at 900 eV": 18.31}, "error_in_%": {"Na and Cd at 400 eV": -42.2, "Na_pv and Cd at 400 eV": -12.9, "Na_sv_GW and Cd_sv_GW at 900 eV": 4.7}}, {"distance_Å": 1.5, "all_electrons_eV": 11.97, "VASP_eV": {"Na and Cd at 400 eV": 8.603, "Na_pv and Cd at 400 eV": 11.16, "Na_sv_GW and Cd_sv_GW at 900 eV": 12.56}, "error_in_%": {"Na and Cd at 400 eV": -28.1, "Na_pv and Cd at 400 eV": -6.7, "Na_sv_GW and Cd_sv_GW at 900 eV": 4.9}}, {"distance_Å": 1.6, "all_electrons_eV": 8.337, "VASP_eV": {"Na and Cd at 400 eV": 6.884, "Na_pv and Cd at 400 eV": 8.178, "Na_sv_GW and Cd_sv_GW at 900 eV": 8.764}, "error_in_%": {"Na and Cd at 400 eV": -17.4, "Na_pv and Cd at 400 eV": -1.9, "Na_sv_GW and Cd_sv_GW at 900 eV": 5.1}}, {"distance_Å": 1.8, "all_electrons_eV": 4.194, "VASP_eV": {"Na and Cd at 400 eV": 3.931, "Na_pv and Cd at 400 eV": 4.288, "Na_sv_GW and Cd_sv_GW at 900 eV": 4.402}, "error_in_%": {"Na and Cd at 400 eV": -6.3, "Na_pv and Cd at 400 eV": 2.2, "Na_sv_GW and Cd_sv_GW at 900 eV": 4.9}}, {"distance_Å": 2.0, "all_electrons_eV": 2.126, "VASP_eV": {"Na and Cd at 400 eV": 2.069, "Na_pv and Cd at 400 eV": 2.183, "Na_sv_GW and Cd_sv_GW at 900 eV": 2.223}}]}, "run_times": ["a free atom's levels in PySCF, in r²SCAN and then Hartree–Fock, to choose its frozen core, 2 runs (1 atoms): 3 s each on 16 vCPUs (AMD EPYC).", "all-electron runs of a free atom in PySCF: a search of its configurations in r²SCAN, and then LDA, PBE0, ωB97M-V, Hartree–Fock, MP2 and CCSD(T), 2 runs (1 atoms): 14 to 22 s each on 16 vCPUs (AMD EPYC).", "all-electron runs of the pair at each distance in PySCF: a search of its configurations in r²SCAN, and then LDA, PBE0, ωB97M-V, Hartree–Fock, MP2 and CCSD(T) (2 atoms): 2,476 s on 32 vCPUs (AMD EPYC).", "a search of the pair's configurations, in all-electron Hartree–Fock in PySCF (2 atoms): 410 s on 16 vCPUs (Intel Xeon).", "all-electron r²SCAN single points without spin in PySCF, of the pair and its atoms (2 atoms): 67 s on 16 vCPUs (Intel Xeon)."]}